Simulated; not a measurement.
{"formula": "C4H2CoN2O5S", "space_group": "P2_1", "property": "band gap", "method": {"name": "HSE06, without phonons or spin–orbit coupling", "program": "dft", "known_error": "In our tests on 44 magnetic insulators of 3d metals, HSE06 missed the measured gap, mostly an edge of absorption, by 0.7 eV on average, and was usually too wide."}, "notes": ["Excitations within a partly filled d shell can absorb light far below this gap.", "Coordinates of k are in the reciprocal axes of the conventional cell.", "The remaining notes are on the crystal's structure and ground state.", "r²SCAN+rVV10 can choose the wrong magnetic order, or give one to a crystal that really has none."], "values": {"band_gap_eV": 3.31, "gap_type": "indirect", "valence_top_at": "zone-boundary point k = (0.5, 0.5, −0.5)", "conduction_bottom_at": "zone-boundary point k = (0.5, 0, 0)", "least_direct_gap_eV": 3.34, "least_direct_gap_at": "zone-boundary point k = (0.5, 0, 0)"}, "structure": {"cell": {"a": 6.995, "b": 6.993, "c": 13.214, "beta": 91.13}, "sites": [["Co", "2a", 0.2024, 0, 0.3189], ["Co", "2a", 0.2755, -0.0008, 0.8204], ["C", "2a", 0.1013, 0.3167, 0.1911], ["C", "2a", 0.1909, 0.1767, 0.1205], ["C", "2a", 0.2108, 0.3402, 0.9382], ["C", "2a", 0.2267, 0.1836, 0.0157], ["C", "2a", 0.398, 0.0688, 0.511], ["C", "2a", 0.4153, 0.0627, 0.6177], ["C", "2a", 0.4278, 0.6279, 0.3106], ["C", "2a", 0.4539, 0.5845, 0.5691], ["O", "2a", 0.0084, 0.4528, 0.1539], ["O", "2a", 0.0715, 0.4165, 0.6797], ["O", "2a", 0.1185, 0.2763, 0.284], ["O", "2a", 0.189, 0.5091, 0.9629], ["O", "2a", 0.2313, 0.2832, 0.8471], ["O", "2a", 0.2819, 0.5839, 0.5459], ["O", "2a", 0.2956, 0.7249, 0.3463], ["O", "2a", 0.3525, 0.7231, 0.8245], ["O", "2a", 0.4523, 0.5885, 0.2186], ["O", "2a", 0.4786, 0.0872, 0.34], ["N", "2a", 0.2199, 0.0317, 0.4786], ["N", "2a", 0.2304, 0.006, 0.161], ["N", "2a", 0.2525, 0.0108, 0.661], ["N", "2a", 0.2907, 0.0171, 0.9811], ["H", "2a", 0.1384, 0.3859, 0.7439], ["H", "2a", 0.1572, 0.4915, 0.6355], ["H", "2a", 0.2837, 0.6337, 0.8694], ["H", "2a", 0.3999, 0.6578, 0.7639], ["S", "2a", 0.0856, 0.9827, 0.5742], ["S", "2a", 0.3042, 0.8619, 0.0728]], "relaxed_in": "r²SCAN+rVV10", "starting_structure": "a measured one from the Crystallography Open Database"}, "ground_state": {"method": "r²SCAN+rVV10", "program": "dft", "energy_above_hull_meV_per_atom": 186, "band_gap_eV": 1.62, "magnetic_order": "antiferromagnetic"}, "run_times": {"this_property": ["HSE06 single point with band energies (60 atoms, 12 k-points, bands at 6 k-points, spin-polarised): 2.3 min on 32 vCPUs (AMD EPYC)."]}}